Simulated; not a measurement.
{"fragment": "cyclo[C(CHCH)CCCHCH]", "formula": "C7H4", "face": "NiSi₂(111)", "about": "Part of a network of reactions for the thermal atomic layer deposition of NiSi2 on itself. The slab was cut from the crystal at rev-vdW-DF2's lattice (a = 5.437 Å), and is 10.9 Å thick, with its lowest 50% of atoms held and Si outermost. In rev-vdW-DF2 it had the lowest surface energy of 18 endings of 9 low-index faces that aren't polar, each in its smallest cell, at chemical potentials midway between those of the film's equilibria with its two neighbouring solids. In rev-vdW-DF2's tests of this slab with Cl, CO and an adatom, a finer k-mesh than the energies' moved an energy of adsorption by up to 0.02 eV (2.5%), a wider cell (where the site was the same) by 0.009 eV (1.1%), and more held layers by 0.01 eV (1.2%), where the percentages are of those energies' mean size.", "method": "Plane-wave PAW DFT. rev-vdW-DF2 made the structures and vibrations, from starts that learned potentials proposed, and r²SCAN+rVV10, optB88-vdW and RPBE are single points on those structures. optB88-vdW is close kin to rev-vdW-DF2, so their agreement shows little, and RPBE has no dispersion, so it binds large fragments too weakly. A star marks what is adsorbed. Each fragment is alone in its cell on a clean face, where a film that grows is crowded and rough. Energies are electronic, with no zero-point energy unless they say so. The slab is Ni36Si72, with its lowest 54 atoms held, in a cell of 1.15 nm² by 27.5 Å, with a dipole correction. Its k-mesh is 2×2 shifted for structures and 3×3 shifted for energies, which are extrapolated from a Gaussian smearing of 0.2 eV. Each energy had a search for lower electronic states. rev-vdW-DF2's also tested for a magnet, and the other methods have spin only where it found one. Free molecules and solids were relaxed in rev-vdW-DF2 too, in cells and meshes of their own, and each method has one cutoff for them and the slab. Atoms count as bonded within 1.22 times the sum of their covalent radii plus 0.1 Å, and hollows of different stacking aren't told apart. Wavenumbers are with the slab held still, so by the reduced mass the stretch of a bond to one of its atoms is too low, by up to about half where that atom is much the lighter.", "search": "The learned potential PET-MAD relaxed 112 starts, which were made by docking it at random sites. It then tried 96 changes to the lowest. Another learned potential relaxed 144 more starts. DFT relaxed 5 of the proposed structures.", "known_errors": ["Against 9 binding energies of H, O and small molecules on Ru, Rh and Ir, derived from measurements, the mean absolute error was 0.33 eV (29% of the mean size) in rev-vdW-DF2, 0.49 (43%) in r²SCAN+rVV10, 0.33 (29%) in optB88-vdW and 0.29 (25%) in RPBE. In rev-vdW-DF2, all of them were too strong. RPBE's error is mostly that of NH₃ and two alkanes, which it binds too weakly or not at all. In rev-vdW-DF2, 7 differences between them of over 0.2 eV (0.61 on average) were 25% off, and 100% had the right sign. So rev-vdW-DF2 missed our pass mark (0.2 eV and 25%, with differences under 50% off and 85% right in sign). Trends between faces are barely tested. No measured case had a halogen, a precursor or a large ligand, or was on Mo or a compound.", "A random 75 early fragments were searched again, about three times as hard and from another seed. In rev-vdW-DF2 that found a state over 0.1 eV lower (3% of a mean formation energy) in 6 of them, by at most 0.8 eV. The larger ones among them had had about 50 to 65 starts on PET-MAD, where later ones have 112."], "first_starts_that_became_something_else_on_PET-MAD": {"[C]1[CH][CH][C]2[CH][CH][C]12*": 2, "cyclo[C(CCH)CCCHCH]* + H*": 2, "[CH][CH][C]1[C]2[C][CH][CH]21*": 1, "[C]1[C][C]2[CH][CH][CH]2[CH]1*": 1, "others": 1}, "formation_energy_eV": {"reaction": "7 CH4(g) → cyclo[C(CHCH)CCCHCH]* + 12 H2(g)", "rev-vdW-DF2": 8.67, "r²SCAN+rVV10": 9.69, "optB88-vdW": 8.58, "RPBE": 10.59, "range": "2.01 eV, 21% of their mean size (1.11 eV without RPBE)", "signs": "agree"}, "in_rev-vdW-DF2": {"bonded": "C to 1 Si (×3); C to 1 Ni and 1 Si", "bonds_to_the_slab_Å": {"C1–Si(s)": [1.86], "C5–Si(s)": [2.35], "C6–Si(s)": [1.91], "C6–Ni(s)": [2.12], "C7–Si(s)": [1.88]}, "own_bonds_Å": {"C1–C3": 1.36, "C3–C5": 1.47, "C5–C6": 1.5, "C6–C7": 1.47, "C7–C8": 1.42, "C5–C10": 1.45, "C8–C10": 1.38}, "bader_charge_e": -2.35, "bader_charges_e": {"C1": -0.73, "C3": -0.01, "C5": -0.18, "C6": -0.77, "C7": -0.71, "C8": -0.04, "C10": -0.06}, "work_function_eV": {"clean": 4.74, "with_it": 4.38}, "d_band_centre_of_the_bonded_atoms_when_clean_eV": -2.67, "largest_move_of_a_slab_atom_Å": 0.16, "poses_and_their_eV_above_it_on_the_structures_mesh": [["C to 1 Si (×3); C to 1 Ni and 1 Si", 0.0], ["C to 1 Si (×3); C to 1 Ni and 1 Si", 0.14], ["C to 1 Ni and 1 Si (×2); C to 1 Si", 0.15]], "structure_Å": "C1 0.00 0.00 1.86; H2 0.71 0.49 2.54; C3 -0.88 -0.85 2.47; H4 -0.73 -0.99 3.55; C5 -1.97 -1.68 1.95; C6 -3.19 -1.27 1.16; C7 -4.17 -2.34 1.38; C8 -3.63 -3.26 2.32; H9 -4.13 -4.18 2.64; C10 -2.36 -2.86 2.69; H11 -1.70 -3.36 3.40; Si(s) 0.33 0.32 0.06; Si(s) -1.38 -2.92 0.05; Ni(s) -3.32 -1.93 -0.85; Si(s) -3.40 0.29 0.09; Si(s) -5.35 -2.91 0.03"}, "run_times": ["a search for a fragment's poses with the learned potential PET-MAD (119 atoms): 1,017 s on 16 vCPUs (AMD EPYC).", "relaxations with a learned potential, and not DFT (119 atoms): 28 s on one shared H100.", "rev-vdW-DF2 relaxation of a slab, 6 runs (108 to 119 atoms): 33 to 243 s each on 16 vCPUs (AMD EPYC, Intel Xeon).", "rev-vdW-DF2 single point on a slab, with a search for lower electronic states, 3 runs (108 to 119 atoms): 26 to 396 s each on 16 vCPUs (AMD EPYC).", "r²SCAN+rVV10 single point on a slab, with a search for lower electronic states, 2 runs (108 to 119 atoms): 128 to 469 s each on 16 vCPUs (AMD EPYC, Intel Xeon).", "optB88-vdW single point on a slab, with a search for lower electronic states, 2 runs (108 to 119 atoms): 47 to 96 s each on 16 vCPUs (AMD EPYC).", "RPBE single point on a slab, with a search for lower electronic states, 2 runs (108 to 119 atoms): 45 to 206 s each on 16 vCPUs (AMD EPYC, Intel Xeon).", "rev-vdW-DF2 force constants of an adsorbate by finite differences in the DFT code, 2 runs (119 atoms): 491 to 573 s each on 16 vCPUs (AMD EPYC)."]}